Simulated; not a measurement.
{"series": "Films of ScNi2Si2 (ThCr2Si2 type) with diffuse faces", "what_changes": "the face and the current's direction", "about": "These values are gathered from the members' own records, and the series may have further members that aren't given here. A pair of members is compared in the methods that have both. The methods disagree on it if two put it in opposite orders, each by more than any stated margin, and it's otherwise too close to tell if one is within that margin. Signs are counted likewise. A percentage is null where the mean size is within the margin. Agreement between methods doesn't show that they're right.", "quantities": [{"quantity": "the resistivity at 10 nm and 295 K, in µΩ cm", "methods_and_checks": ["Plane-wave PAW DFT, on perfect crystals, each at its functional's own 0 K lattice. Each film or square line is a flawless single crystal at 295 K, with the bulk's bands, and with walls that are assumed to scatter every electron diffusely. Grain boundaries, liners, surface states and confinement are left out, so the narrowest widths only show that model's limit. It's solved in the relaxation-time approximation, in which each state takes the transport time of the nearest patch of the Fermi surface in the bulk's full Boltzmann solution for scattering by phonons. A mean is over 192 evenly spread orientations, as for long grains in series. This model passed its lab check on elemental metals' films. With diffuse faces the main method differed from 16 measured rises in resistivity of thin single-crystal films, of 6 elemental metals and nearly all from one laboratory, by 39% on average (12 too low), where our limit for passing is 50%, and gave about half of the one magnet's. It differed from 12 less certain values by a factor of 1.5 on average. An earlier study of this model missed a stricter limit on more films. Lines are unchecked. No compound has a firm check. The indices count a conventional cell whose a, b and c are 3.79, 3.79 and 9.53 Å."], "members": [{"member": "(001), with the current along [100]", "r²SCAN": 27.0, "PBEsol": 25.7, "RPBE": 28.0}, {"member": "(001), with the current at right angles to [100]", "r²SCAN": 27.0, "PBEsol": 25.7, "RPBE": 28.0}, {"member": "(100), with the current along [010]", "r²SCAN": 26.9, "PBEsol": 25.7, "RPBE": 27.9}, {"member": "(100), with the current at right angles to [010]", "r²SCAN": 13.5, "PBEsol": 13.2, "RPBE": 13.9}, {"member": "(110), with the current along [1-10]", "r²SCAN": 25.2, "PBEsol": 24.0, "RPBE": 26.2}, {"member": "(110), with the current at right angles to [1-10]", "r²SCAN": 13.6, "PBEsol": 13.3, "RPBE": 14.0}, {"member": "(101), with the current along [010]", "r²SCAN": 27.3, "PBEsol": 26.1, "RPBE": 28.3}, {"member": "(101), with the current at right angles to [010]", "r²SCAN": 15.4, "PBEsol": 14.9, "RPBE": 15.9}, {"member": "(111), with the current along [1-10]", "r²SCAN": 25.3, "PBEsol": 24.1, "RPBE": 26.3}, {"member": "(111), with the current at right angles to [1-10]", "r²SCAN": 14.5, "PBEsol": 14.1, "RPBE": 14.9}], "agreement": {"margin": 0.2, "all methods": {"on_each_member's_sign": {"agree": 10, "disagree": 0}, "on_each_pair's_order": {"agree": 40, "disagree": 0, "too_close_to_tell": 5}}, "PBEsol against r²SCAN": {"on_each_member's_sign": {"agree": 10, "disagree": 0}, "on_each_pair's_order": {"agree": 40, "disagree": 0, "too_close_to_tell": 5}, "mean_difference": -0.89, "mean_absolute_difference_as_percent_of_the_mean_size": 4.1, "mean_absolute_difference_in_changes_between_members_as_percent_of_their_mean_size": 7.0}, "RPBE against r²SCAN": {"on_each_member's_sign": {"agree": 10, "disagree": 0}, "on_each_pair's_order": {"agree": 40, "disagree": 0, "too_close_to_tell": 5}, "mean_difference": 0.77, "mean_absolute_difference_as_percent_of_the_mean_size": 3.6, "mean_absolute_difference_in_changes_between_members_as_percent_of_their_mean_size": 4.5}}}]}